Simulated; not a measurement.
{"formula": "LiMo3O4(PO4)3", "space_group": "P-1", "property": "surface energy and band edges", "of": {"face": "(0 0 1)", "termination": "O, with O at 0.32 Å beneath it as cut"}, "method": {"name": "r²SCAN+U (U = 2.7 eV on Mo) on a slab, with HSE06 for the band edges that are marked so", "program": "dft", "known_error": "Magnets with a gap are untested, and on ten faces of other crystals ionisation energies were on average 0.8 eV too low in r²SCAN and 0.4 eV off in HSE06, and up to 1.7 and 1.1 too low. No slab in those tests had a U."}, "notes": ["The slab was started in the crystal's magnetic order, and no other was tried at the face.", "The band edges are the crystal's own, and leave out the face's states in the gap.", "The moments are sizes, for each element's outermost atoms, however deep those lie. Each is within a sphere whose radius is about 0.4 of its atom's shortest bond, so a change in that bond at the face changes the value by that alone.", "The cut isn't flat, but goes round some atoms.", "The cut breaks 4.1 Mo–O (2.01 Å) bonds per nm², for the two new faces together.", "The slab is bare and stoichiometric. A learned potential (PET-OMat) chose its cut and starting positions, from which r²SCAN+U relaxed it, with its middle held. A reconstruction may have been missed.", "The remaining notes are on the crystal's structure and ground state.", "The gap in r²SCAN+U may be too narrow, but a U on Mo or W can also open a gap in a crystal that is really a metal.", "r²SCAN+U can choose the wrong magnetic order, or give one to a crystal that really has none.", "A U can give moments to a compound with one d electron that really has none, as it does the metal SrVO₃, and VO₂, whose ions really pair."], "caution": "Some of these results are doubtful; see the notes after them.", "values": {"surface_energy_J_per_m2": 0.59, "ionisation_energy_eV": 8.5, "electron_affinity_eV": 6.76, "ionisation_energy_hse06_eV": 8.66, "electron_affinity_hse06_eV": 6.59, "gap_at_face_eV": 1.6, "filled_surface_states_above_valence_top_eV": 0.14, "tensile_surface_stress_averaged_over_directions_N_per_m": 0.4, "outer_atoms_move_out_from_slab_middle_A": {"O": 0.11}, "moment_within_spheres_of_topmost_atoms_μB": {"Mo": 0.03}, "their_moment_within_spheres_in_the_crystal_μB": {"Mo": 0.0}}, "structure": {"cell": {"a": 6.382, "b": 7.738, "c": 12.541, "alpha": 79.67, "beta": 77.46, "gamma": 81.34}, "sites": [["Li", "2i", 0.0844, 0.3423, 0.3224], ["Mo", "2i", 0.0923, 0.2597, 0.8376], ["Mo", "2i", 0.2949, 0.7899, 0.4702], ["Mo", "2i", 0.4627, 0.8068, 0.8463], ["P", "2i", 0.0587, 0.1539, 0.1112], ["P", "2i", 0.1901, 0.161, 0.5704], ["P", "2i", 0.446, 0.5131, 0.6871], ["O", "2i", 0.0264, 0.2453, 0.4956], ["O", "2i", 0.0682, 0.9558, 0.1107], ["O", "2i", 0.0968, 0.5671, 0.1721], ["O", "2i", 0.1133, 0.2145, 0.6845], ["O", "2i", 0.1245, 0.2512, 0.9945], ["O", "2i", 0.1661, 0.7676, 0.8328], ["O", "2i", 0.2141, 0.9593, 0.5851], ["O", "2i", 0.2168, 0.1881, 0.1816], ["O", "2i", 0.2676, 0.6005, 0.6245], ["O", "2i", 0.3034, 0.9574, 0.3656], ["O", "2i", 0.3525, 0.3893, 0.7909], ["O", "2i", 0.3628, 0.5845, 0.3843], ["O", "2i", 0.3748, 0.0293, 0.8437], ["O", "2i", 0.4003, 0.2356, 0.512], ["O", "2i", 0.4357, 0.7163, 0.9788], ["O", "2i", 0.449, 0.3457, 0.2727]], "relaxed_in": "r²SCAN+U (U = 2.7 eV on Mo)", "starting_structure": "a measured one from the Crystallography Open Database", "slab": {"atoms": 92, "thickness_A": 24.2, "surface_cell": {"a": 6.38, "b": 7.74, "gamma": 81.3}}}, "ground_state": {"method": "r²SCAN+U", "program": "dft", "energy_above_hull_meV_per_atom": 15, "magnetic_order": "ferrimagnetic"}, "notes_on_the_results": {"notes": ["Relaxing moves O atoms by up to 1.6 Å, so the values are of a face that has rearranged, and may no longer end as it was cut.", "In HSE06 the crystal and the slab may have their open shells in different states, so its band edges are less sure.", "The surface stress isn't converged with thickness: a thinner slab gives 0.2 N/m.", "In the slab's middle, the orbitals that have a U started from the crystal's own filling. Near its faces they went on from a thinner slab's, which had started from that too. The free atoms were slightly shaken. Some or all of the outer Mo ions ended in another filling than the crystal's. The outer ions' other fillings weren't searched, and one may lie lower.", "The remaining notes are on the crystal's structure and ground state.", "Its opposed Mo moments are equal, as in an antiferromagnet, and it counts as ferrimagnetic only because no symmetry relates their sites."]}, "run_times": {"this_property": ["The learned potential PET-OMat, first guess at the structure, which DFT may not use (46 atoms): 23 s on 4 vCPUs (AMD EPYC).", "The learned potential PET-OMat, screening and relaxations of candidate slabs, 4 runs: from 5.2 min (at most 96 atoms, 1 face) to 16 min (at most 96 atoms, 7 faces) on 16 vCPUs, summing to 43 min.", "r²SCAN+U relaxation in a fixed cell, 10 runs (spin-polarised): from 2.0 min (46 atoms, 9 k-points, cell with vacuum, 9 steps) to 16 min (138 atoms, 6 k-points, cell with vacuum, 15 steps) on 16 vCPUs, summing to 56 min.", "r²SCAN+U single point, 14 runs (spin-polarised): from 22 s (46 atoms, 32 k-points) to 9.8 min (138 atoms, 8 k-points, cell with vacuum) on 16 vCPUs, summing to 48 min.", "r²SCAN+U single point (138 atoms, 45 k-points, spin-polarised, cell with vacuum): 28 min on 32 vCPUs (Intel Xeon).", "r²SCAN+U single point with band energies, 4 runs (spin-polarised): from 21 s (46 atoms, 18 k-points, bands at 1 k-point) to 19 min (138 atoms, 15 k-points, bands at 17 k-points, cell with vacuum) on 16 vCPUs (Intel Xeon), summing to 33 min.", "HSE06 single point with band energies, 2 runs (46 atoms, 18 k-points, bands at 4 k-points, spin-polarised): 2.0 to 2.2 min each on 32 vCPUs (Intel Xeon).", "PBEsol+U single point, 2 runs (46 atoms, 6 k-points, spin-polarised): 21 s each on 4 vCPUs (AMD EPYC).", "PBEsol+U search for the lowest filling of the orbitals (46 atoms, 6 k-points, spin-polarised, light settings): 99 s on 4 vCPUs (AMD EPYC).", "HSE06 single point (46 atoms, 4 k-points, spin-polarised, cell with vacuum): 26 min on 16 vCPUs (Intel Xeon).", "HSE06 single point (92 atoms, 2 k-points, spin-polarised, cell with vacuum): 18 min on 32 vCPUs (Intel Xeon).", "Together these used 82 vCPU-hours.", "These runs were for 4 cuts of its faces together."]}}